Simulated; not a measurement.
{"formula": "FeCo5", "space_group": "P4/mmm", "property": "relaxed structure and formation energy", "method": {"name": "r²SCAN", "program": "dft", "known_error": "On magnetic metals in our tests, it missed measured formation enthalpies by 0.08 eV per atom and volumes by 2% on average. Its competing phases and elements may have used any of our builds. Put on one zero, their energies agreed within 0.13 meV per atom in nine of ten, but about one magnetic run in fifty ended in another state."}, "notes": ["A learned potential took the relaxation's first steps, and DFT finished it. No distortion of lower symmetry was looked for, except any that an order of spins or orbitals brings, so the crystal may be unstable against one.", "The hull is built from a list of measured and predicted phases of these elements, in the same method. Most of those were relaxed by a learned potential and then loosely by DFT, which in a few left the potential's cell as it was.", "In our tests the cohesive energies of 22 transition metals missed by 0.4 eV per atom on average, and a compound carries its elements' errors in proportion.", "The states at the Fermi level are averaged over about 0.1 eV.", "A label such as Co1 counts that element's sites, in the structure's order.", "The formation energy is relative to ferromagnetic bcc Fe and ferromagnetic fcc Co (lower in r²SCAN than its usual form).", "r²SCAN puts the magnetic metals Cr, Fe and Co too low in energy beside many of their compounds, so one that has been made can seem unstable, most of all where that element is among its competing phases. In our tests, the formation energies of CoSb, Co₂P, Zr₂Co, HfCo₂, FeGe, FeSi and Cr₃Si lay about 0.1 to 0.2 eV per atom above measured ones, but those of Pt's alloys with Cr or Fe (CrPt₃, FePt, FePt₃ and Fe₃Pt) lay about as far below.", "r²SCAN can give a metal moments that are too large, or that the real one lacks, and can choose the wrong order."], "structure": {"cell": {"a": 2.479, "c": 10.73}, "sites": [["Fe", "1a", 0, 0, 0], ["Co", "1d", 0.5, 0.5, 0.5], ["Co", "2g", 0, 0, 0.3357], ["Co", "2h", 0.5, 0.5, 0.1751]], "relaxed_in": "r²SCAN", "before_relaxation": {"source": "a calculated one from the Alexandria database", "space_group": "P4/mmm", "cell": {"a": 2.487, "c": 10.709}, "sites": [["Fe", "1a", 0, 0, 0], ["Co", "1d", 0.5, 0.5, 0.5], ["Co", "2g", 0, 0, 0.3341], ["Co", "2h", 0.5, 0.5, 0.1729]]}}, "values": {"formation_energy_eV_per_atom": 0.0, "energy_above_hull_meV_per_atom": 74, "cohesive_energy_eV_per_atom": 4.72, "band_gap_eV": 0.0, "states_at_fermi_level_per_eV_per_atom": 0.61, "unenhanced_sommerfeld_coefficient_mJ_per_K2_per_mol_of_atoms": 1.45, "density_g_per_cm3": 8.82, "volume_Å3_per_atom": 10.99, "magnetic_order": "ferromagnetic", "kind_of_order_is_decided_in_this_method": true, "net_moment_μB_per_formula_unit": 11.88, "dimensions_of_bonding": 3, "is_polar": false, "nearest_neighbours_Å": {"Co–Co": 2.46, "Fe–Fe": 2.48}, "neighbours": {"Fe": "4 Fe at 2.48 Å and 8 Co at 2.57 Å [cuboctahedron]", "Co1": "12 Co (4 at 2.48 and 8 at 2.49 Å) [cuboctahedron]", "Co2": "12 Co (4 at 2.46, 4 at 2.48 and 4 at 2.49 Å) [cuboctahedron]", "Co3": "8 Co (4 at 2.46 and 4 at 2.48 Å) and 4 Fe at 2.57 Å [cuboctahedron]"}, "lowest_mixture_of_other_formulas": [{"formula": "Co", "share_of_atoms": 0.611}, {"formula": "Fe3Co4", "space_group": "I4/mmm", "share_of_atoms": 0.389, "formation_energy_eV_per_atom": -0.189, "structure_is_from": "Alexandria"}], "energy_above_that_mixture_meV_per_atom": 74}, "notes_on_the_results": {"notes": ["Another structure of this formula, one from Alexandria in space group Cmmm, lies 14 meV per atom below the crystal. That structure has a formation energy of −0.014 eV per atom and 11.0 Å³ per atom, and is listed with 6 atoms in its primitive cell. On its own mesh of k-points, that structure's gap is zero in r²SCAN."]}, "run_times": {"relaxation_and_ground_state": ["The learned potential PET-OMat, first guess at the structure, which DFT may not use (6 atoms): 10 s on 4 vCPUs (AMD EPYC).", "r²SCAN single point, 24 runs: from 8 s (6 atoms, 676 k-points, light settings) to 32 s (12 atoms, 324 k-points, spin-polarised, light settings) on 4 vCPUs (AMD EPYC), summing to 7.9 min.", "r²SCAN single point, 8 runs (12 atoms, spin-polarised, light settings): from 8 s (392 k-points) to 14 s (384 k-points) on 16 vCPUs (AMD EPYC), summing to 93 s.", "r²SCAN relaxation, 5 runs (spin-polarised): from 9 s (6 atoms, 576 k-points, 5 steps) to 27 s (12 atoms, 288 k-points, 7 steps) on 16 vCPUs (AMD EPYC), summing to 78 s.", "r²SCAN single point with band energies (6 atoms, 1,350 k-points, bands at 304 k-points, spin-polarised): 16 s on 16 vCPUs (AMD EPYC).", "Together these used 82 vCPU-minutes."]}}